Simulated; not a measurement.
{"formula": "Y4SnGeC", "space_group": "Cmcm", "property": "plasma frequency and Fermi velocity", "method": {"name": "r²SCAN", "program": "The DFT code and BoltzTraP2 26.3.1", "known_error": "In our tests on 28 metals, its plasma frequencies missed the measured ones by 13% in the median and were mostly too high, most of all in the magnets Fe and FeSn, at 1.7 and 2.6 times the measured."}, "notes": ["BoltzTraP2 interpolated the bands from 1845 irreducible k-points. The sums over the Fermi surface are at 300 K, without spin–orbit coupling. The plasma frequency is Drude's, unscreened. All electrons are taken to have one mean free path λ, which isn't calculated. Correlations that make electrons heavier are left out."], "caution": "Some of these results are doubtful; see the notes after them.", "structure": {"cell": {"a": 6.699, "b": 15.576, "c": 6.706}, "sites": [["Y", "4c", 0, 0.0824, 0.25], ["Y", "4c", 0, 0.4104, 0.25], ["Y", "8d", 0.25, 0.25, 0], ["Sn", "4c", 0, 0.6084, 0.25], ["Ge", "4c", 0, 0.8861, 0.25], ["C", "4c", 0, 0.2488, 0.25]], "relaxed_in": "r²SCAN", "starting_structure": "a calculated one from the Alexandria database"}, "values": {"plasma_frequency_eV": 1.28, "rms_fermi_velocity_1e5_m_per_s": 4.78, "resistivity_times_mean_free_path_1e-16_ohm_m2": 155, "lowest_plasma_frequency_eV": 1.22, "highest_plasma_frequency_eV": 1.37, "resistivity_times_mean_free_path_along_best_axis_1e-16_ohm_m2": 152, "resistivity_times_mean_free_path_along_worst_axis_1e-16_ohm_m2": 159}, "ground_state": {"method": "r²SCAN", "program": "dft", "energy_above_hull_meV_per_atom": 48, "magnetic_order": "none"}, "notes_on_the_results": {"notes": ["The plasma frequency is 1.37 eV along b, 1.24 along a and 1.22 along c, with a root mean square of 1.28. On their own k-mesh, these sums have 0.068 states per eV and atom at the Fermi level.", "The resistivity times λ is 152 × 10⁻¹⁶ Ω m² along b, 153 along a and 159 along c, with a harmonic mean of 155.", "In this method it has few carriers, whose number rests on a slight overlap of the bands, so these figures are only rough."]}, "run_times": {"this_property": ["r²SCAN single point with band energies, 10 runs (14 atoms, 144 k-points): from 12 s (bands at 42 k-points) to 52 s (bands at 922 k-points) on 16 vCPUs, summing to 5.0 min.", "BoltzTraP2, band interpolation and Boltzmann transport, 5 runs (14 atoms, 6 bands): from 2 s (42 irreducible k-points) to 15 s (1,845 irreducible k-points) on 4 vCPUs (Intel Xeon), summing to 26 s.", "Together these used 81 vCPU-minutes."]}}